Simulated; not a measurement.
{"fragment": "TaF4", "formula": "TaF4", "covered_by": "C2H5*, 4 in the cell, or 2.9 a nm²", "face": "Al₃Ta(110)", "about": "Part of a network of reactions for the thermal atomic layer deposition of Al3Ta on itself. The slab was cut from the crystal at rev-vdW-DF2's lattice (a = 3.846, c = 8.550 Å), and is 8.1 Å thick, with its lowest 57% of atoms held and Al outermost. In rev-vdW-DF2 it had the lowest surface energy of 23 endings of 9 low-index faces that aren't polar, each in its smallest cell, at chemical potentials midway between those of the film's equilibria with its two neighbouring solids. In rev-vdW-DF2's tests of this slab with Cl, CO and an adatom, a finer k-mesh than the energies' moved an energy of adsorption by up to 0.01 eV (0.7%), a wider cell (where the site was the same) by 0.01 eV (0.6%), and more held layers by 0.04 eV (2.3%), where the percentages are of those energies' mean size.", "method": "Plane-wave PAW DFT in our DFT code. rev-vdW-DF2 made the structures and vibrations, from starts that learned potentials proposed, and r²SCAN+rVV10, optB88-vdW and RPBE are single points on those structures. optB88-vdW is close kin to rev-vdW-DF2, so their agreement shows little. RPBE has no dispersion, so it binds large fragments too weakly, to the slab and to each other. A star marks what is adsorbed. Energies are electronic, with no zero-point energy unless they say so. PET-MAD ran with D3 dispersion. The slab is Al66Ta18, with its lowest 48 atoms held, in a cell of 1.40 nm² by 25 Å, with a dipole correction. Its k-mesh is 2×2 shifted for structures and 3×3 for energies, which are extrapolated from a Gaussian smearing of 0.2 eV. Each energy had a search for lower electronic states. rev-vdW-DF2's also tested for a magnet, and the other methods have spin only where it found one. In a bond or a structure the slab's atoms are marked (s) and the layer's (l), and z is from the slab's highest atom under the layer alone. Atoms count as bonded within 1.22 times the sum of their covalent radii plus 0.1 Å, and hollows of different stacking aren't told apart. Wavenumbers are with the slab held still, so by the reduced mass the stretch of a bond to one of its atoms is too low, by up to about half where that atom is much the lighter. The layer is held still too, so the stretch of a heavy atom's bond to one of its light atoms can be several times too low. The layer's copies are spectators, and whatever the equation names is added to them. Every structure has that same count, which stay whole on the slab but are arranged anew, and its energy is taken against the layer alone, as its own search arranged it, which needn't be the lowest way. What is added can squeeze the spectators into the rest of a small cell, which can cost more than on a wide face at this coverage. Only a metal atom that is added, bare or in a complex, may bond to spectators, and not if one of its ligands is their like. Any other bond to one counts as another species, and so as another step. Whether such a layer would form, or last at a process's temperature, isn't tested here.", "the_layer_alone_in_rev-vdW-DF2": {"copies_by_their_bonds": {"C to 1 Al": 4}}, "known_errors": ["Against 9 binding energies of H, O and small molecules on Ru, Rh and Ir, derived from measurements, the mean absolute error was 0.33 eV (29% of the mean size) in rev-vdW-DF2, 0.49 (43%) in r²SCAN+rVV10, 0.33 (29%) in optB88-vdW and 0.29 (25%) in RPBE. In rev-vdW-DF2, all of them were too strong. RPBE's error is mostly that of NH₃ and two alkanes, which it binds too weakly or not at all. In rev-vdW-DF2, 7 differences between them of over 0.2 eV (0.61 on average) were 25% off, and 100% had the right sign. So rev-vdW-DF2 missed our pass mark (0.2 eV and 25%, with differences under 50% off and 85% right in sign). Trends between faces are barely tested. No measured case had a halogen, a precursor or a large ligand, or was on Mo or a compound.", "In all 26 whole reactions that were checked against tabulated enthalpies (of metal halides, carbonyls and RuO₄), all four methods put the way from the gaseous precursor to the film too far uphill, by a mean 1.6 to 1.9 eV a molecule (47% to 57% of the mean size). Their spread doesn't show this error, and how it's shared among the steps is unknown.", "That check is of clean faces. Among spectators only two values were checked, water's binding among O on Ru and CO's barrier to burning among O on Rh (with 0.44 of a layer, against the measured 0.5), and the mean absolute error was 0.18 eV (20% of the mean size) in rev-vdW-DF2, 0.33 (37%) in r²SCAN+rVV10, 0.18 (21%) in optB88-vdW and 0.27 (30%) in RPBE. These are too few for a pass.", "A lower arrangement may exist. A fragment that is no step's reactant has seldom had such a start.", "Of 161 random states and tops on covered faces, a search twice as long from another seed found one lower by over 0.1 eV for 29 (18%), by 1.12 eV at most, and only a higher one for 25. It found one for 1 of the 2 that had none.", "In 14 random cases with no spin in the narrower cells, VASP's r²SCAN+rVV10 gave the saddles' heights over their two ends within 0.008 eV of this program's on average (1.0% of their mean size), and 0.04 eV at worst."], "search": "The learned potential PET-MAD relaxed 68 starts, and then 32 changes to the lowest. Another learned potential relaxed the lowest again. DFT relaxed 4 of the proposed structures.", "reaction": "TaF4(g) → TaF4*", "its_energy_eV": {"covered": {"rev-vdW-DF2": -3.13, "r²SCAN+rVV10": -3.4, "optB88-vdW": -3.22, "RPBE": -1.81, "range": "1.59 eV, 55% of their mean size (0.27 eV without RPBE)", "signs": "agree"}, "clean": {"rev-vdW-DF2": -3.09, "r²SCAN+rVV10": -3.31, "optB88-vdW": -3.15, "RPBE": -1.92}}, "rise_from_the_clean_face_eV": {"rev-vdW-DF2": -0.04, "r²SCAN+rVV10": -0.09, "optB88-vdW": -0.07, "RPBE": 0.11, "range": "0.20 eV, of values near zero (0.05 eV without RPBE)", "signs": "differ, but only by RPBE's"}, "in_rev-vdW-DF2": {"bonded": "Ta to 4 Al and 1 Ta; F to 1 Al (×4)", "bonded_on_the_clean_face": "Ta to 4 Al and 1 Ta; F to 1 Al (×4)", "bonds_to_the_slab_Å": {"Ta1–Ta(s)": [2.6], "Ta1–Al(s)": [2.98, 2.98, 2.98, 2.98], "F2–Al(s)": [1.97], "F3–Al(s)": [1.98], "F4–Al(s)": [1.99], "F5–Al(s)": [1.99]}, "own_bonds_Å": {"Ta1–F2": 2.03, "Ta1–F3": 2.03, "Ta1–F4": 2.02, "Ta1–F5": 2.02}, "bader_charge_e": -1.81, "bader_charges_e": {"Ta1": 1.46, "F2": -0.82, "F3": -0.82, "F4": -0.81, "F5": -0.81}, "work_function_eV": {"the_layer_alone": 4.45, "with_it": 4.42}, "wavenumbers_cm-1": "84 92 106 139 145 165 196 217 228 255 276 448 455 473 474", "to_the_nearest_spectators_Å": ["F4–C(l) 3.08", "F5–C(l) 3.14", "F5–H(l) 3.90"], "structure_Å": "Ta1 0.00 0.00 1.09; F2 1.37 1.43 1.54; F3 -1.37 -1.43 1.54; F4 1.28 -1.50 1.54; F5 -1.28 1.50 1.54; Ta(s) 0.00 0.00 -1.50; Al(s) 1.41 -2.22 -0.30; Al(s) -1.41 2.22 -0.30; Al(s) -1.47 -2.19 -0.27; Al(s) 1.48 2.19 -0.27; C(l) 4.21 -2.30 2.00; C(l) -4.27 2.32 1.99; H(l) -2.29 5.17 2.37"}, "run_times": ["a search for a fragment's layers with the learned potential PET-MAD (210 atoms): 9,324 s on 16 vCPUs (AMD EPYC).", "anneals by molecular dynamics, and relaxations with a learned potential, and not DFT (112 atoms): 101 s on one shared H100.", "relaxations with a learned potential, and not DFT, 2 runs (112 to 117 atoms): 1 to 2 s each on one shared H100.", "rev-vdW-DF2 relaxation of a slab in our DFT code, 9 runs (112 to 117 atoms): 165 to 415 s each on 16 vCPUs (AMD EPYC, Intel Xeon).", "rev-vdW-DF2 single point on a slab in our DFT code, with a search for lower electronic states, 4 runs (112 to 117 atoms): 22 to 701 s each on 16 vCPUs (AMD EPYC, Intel Xeon).", "a search for a fragment's poses with the learned potential PET-MAD (89 atoms): 525 s on 16 vCPUs (AMD EPYC).", "a search for a fragment's poses among spectators with the learned potential PET-MAD (117 atoms): 397 s on 16 vCPUs (AMD EPYC).", "r²SCAN+rVV10 single point on a slab in our DFT code, with a search for lower electronic states, 2 runs (112 to 117 atoms): 187 to 480 s each on 16 vCPUs (Intel Xeon).", "optB88-vdW single point on a slab in our DFT code, with a search for lower electronic states, 2 runs (112 to 117 atoms): 67 to 134 s each on 16 vCPUs (AMD EPYC, Intel Xeon).", "RPBE single point on a slab in our DFT code, with a search for lower electronic states, 2 runs (112 to 117 atoms): 47 to 61 s each on 16 vCPUs (AMD EPYC, Intel Xeon).", "rev-vdW-DF2 force constants of an adsorbate by finite differences in our DFT code (117 atoms): 379 s on 16 vCPUs (AMD EPYC)."]}